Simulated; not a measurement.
{"formula": "HfO2", "space_group": "P2_1/c", "property": "a dopant's or impurity's charge states, levels and formation energy", "of": {"defect": "interstitial Mn"}, "series": ["Guests between the atoms in HfO2 (P2_1/c)", "Mn between the atoms in different crystals"], "results": {"r²SCAN": {"method": {"name": "r²SCAN supercell at one k-point, searched from several starting structures in PBEsol, corrected for its size, and set against HSE06's band edges, with the energies of the states that are stable or nearly so from a larger supercell of 144 atoms", "program": "VASP 6.6.1 for the supercells and the alignment of the band edges, and our DFT code for the host's permittivities, gap in HSE06 and competing phases, with our own scripts for the search, the relaxations and the size correction", "known_error": "As it's run here, against 10 measured levels of interstitials (all in Si or Ge), this method was 0.08 eV off on average, or 7% of the gap (18% at worst), where guessing mid-gap is 27% off. Any that it didn't find in the gap (2) count as at its edge. That passed our mark. The tests of the method as it's run here weren't blind: the calculation, and our rules for which values count, were refined after results on those cases had been seen, though nothing was fitted to them. Formation energies were checked only for 8 interstitial 3d metals in Si, and were 0.43 eV (16%) from measured ones on average, and mostly too low.", "formation_energies": "They are VASP's, all lowered by 0.13 eV, which is our DFT code's difference from it on single points at a charge of +2, each with its own elements. That is because VASP's PAW files here are lighter. At a charge of +4 the shifted energy still lies about 0.15 eV above our DFT code's."}, "values": {"host_band_gap_in_HSE06_eV": 5.68, "stable_charges": [4, 3, 2, 1, 0, -1, -2], "transition_levels": [{"charges": "+4/+3", "above_valence_band_eV": 0.49, "below_conduction_band_eV": 5.2}, {"charges": "+3/+2", "above_valence_band_eV": 2.17, "below_conduction_band_eV": 3.51}, {"charges": "+2/+1", "above_valence_band_eV": 3.93, "below_conduction_band_eV": 1.75}, {"charges": "+1/0", "above_valence_band_eV": 4.67, "below_conduction_band_eV": 1.01}, {"charges": "0/-1", "above_valence_band_eV": 4.69, "below_conduction_band_eV": 0.99}, {"charges": "-1/-2", "above_valence_band_eV": 5.35, "below_conduction_band_eV": 0.34}], "formation_energy_with_fermi_level_at_valence_band_top_eV": {"+4": -7.09, "+3": -6.61, "+2": -4.44, "+1": -0.51, "0": 4.16, "-1": 8.86, "-2": 14.2, "-3": 19.95}, "formation_energy_with_fermi_level_in_mid_gap_eV": 1.25, "growth_for_these_energies": {"favours_the_defect": "most", "chemical_potentials_from_elements_at_0_K_eV": {"Mn": 0.0}, "in_equilibrium_with": ["elemental Mn"]}, "unpaired_electrons": {"+4": 3, "+3": 4, "+2": 3, "+1": null, "0": 3, "-1": 2, "-2": 1}}, "bader_charges": {"method": "Bader's partition of r²SCAN's density in our DFT code, on VASP's structures and spins, in units of e. They are usually much smaller than formal charges.", "by_the_cell's_charge": {"+4": {"guest": 1.86, "nearest_neighbours": [{"element": "O", "count": 5, "mean_charge": -1.23, "in_the_perfect_crystal": -1.35}]}, "+3": {"guest": 1.66, "nearest_neighbours": [{"element": "O", "count": 4, "mean_charge": -1.29, "in_the_perfect_crystal": -1.34}]}, "+2": {"guest": 1.29, "nearest_neighbours": [{"element": "O", "count": 4, "mean_charge": -1.31, "in_the_perfect_crystal": -1.34}]}, "+1": {"guest": 0.94, "nearest_neighbours": [{"element": "O", "count": 4, "mean_charge": -1.34, "in_the_perfect_crystal": -1.34}]}, "0": {"guest": 0.7, "nearest_neighbours": [{"element": "O", "count": 4, "mean_charge": -1.36, "in_the_perfect_crystal": -1.35}]}, "−1": {"guest": 0.43, "nearest_neighbours": [{"element": "O", "count": 4, "mean_charge": -1.37, "in_the_perfect_crystal": -1.36}]}, "−2": {"guest": 0.15, "nearest_neighbours": [{"element": "O", "count": 4, "mean_charge": -1.36, "in_the_perfect_crystal": -1.36}]}}}, "second_code": {"method": "Our DFT code repeated the stable states in r²SCAN as single points on VASP's structures and spins, with its own PAW files and its own energies of the elements. It then searched each for a lower electronic state, with the spin free and the atoms held. The structures, the band edges, any change in a larger supercell and any hydrogen-like estimate are taken from the first calculation, so those aren't checked.", "levels_above_valence_band": {"(+4/+3)": {"VASP_eV": 0.49, "dft_eV": 0.6, "difference_as_percent_of_the_gap": 2.0}, "(+3/+2)": {"VASP_eV": 2.17, "dft_eV": 2.21, "difference_as_percent_of_the_gap": 0.7}, "(+2/+1)": {"VASP_eV": 3.93, "dft_eV": 3.99, "difference_as_percent_of_the_gap": 1.0}, "(+1/0)": {"VASP_eV": 4.67, "dft_eV": 4.74, "difference_as_percent_of_the_gap": 1.2}, "(0/−1)": {"VASP_eV": 4.69, "dft_eV": 4.69, "difference_as_percent_of_the_gap": -0.1}, "(−1/−2)": {"VASP_eV": 5.35, "dft_eV": 5.37, "difference_as_percent_of_the_gap": 0.4}}, "formation_energy_from_the_elements_in_mid_gap": {"VASP_eV": 1.38, "dft_eV": 1.25, "difference_as_percent": -9.7}, "search_by_charge": {"+4": "It found no state more than 0.05 eV lower.", "+3": "It found no state more than 0.05 eV lower.", "+2": "It found no state more than 0.05 eV lower.", "+1": "It found no state more than 0.05 eV lower.", "0": "It found no state more than 0.05 eV lower.", "−1": "It found no state more than 0.05 eV lower.", "−2": "It found no state more than 0.05 eV lower."}}}, "HSE06": {"method": {"name": "HSE06 supercell at one k-point, with the atoms relaxed from where r²SCAN left them after a search in PBEsol, and also from where the other hybrid did, and corrected for its size, with r²SCAN's changes of energy in a larger supercell of 144 atoms", "program": "Our DFT code, after the semilocal runs in VASP 6.6.1, with our own scripts for the search, the relaxations and the size correction", "known_error": "As it's run here, against 9 measured levels of interstitials (all in Si or Ge), this method was 0.13 eV off on average, or 12% of the gap (28% at worst), where guessing mid-gap is 26% off. Any that it didn't find in the gap (2) count as at its edge. That missed our pass mark, since it lacked over a fifth of the levels. It gave no value for 1 more. The tests of the method as it's run here weren't blind: the calculation, and our rules for which values count, were refined after results on those cases had been seen, though nothing was fitted to them."}, "values": {"host_band_gap_eV": 5.72, "stable_charges": [4, 3, 2, 1, 0, -1], "transition_levels": [{"charges": "+4/+3", "above_valence_band_eV": 0.14, "below_conduction_band_eV": 5.59}, {"charges": "+3/+2", "above_valence_band_eV": 2.16, "below_conduction_band_eV": 3.57}, {"charges": "+2/+1", "above_valence_band_eV": 4.05, "below_conduction_band_eV": 1.67}, {"charges": "+1/0", "above_valence_band_eV": 4.98, "below_conduction_band_eV": 0.75}, {"charges": "0/-1", "above_valence_band_eV": 5.09, "below_conduction_band_eV": 0.64}], "capture_of_a_carrier": {"charge_before": 3, "captures": "electron", "zero_phonon_line_eV": 3.57, "relaxation_energy_eV": 1.1, "mean_phonon_energy_meV": 61, "huang_rhys_factor": 18.1, "classical_barrier_to_nonradiative_capture_eV": 1.38, "emission_peak_if_radiative_eV": 2.47, "emission_width_at_300_K_eV": 0.67}}}, "DD-RSH-CAM": {"method": {"name": "DD-RSH-CAM supercell at one k-point, with the atoms relaxed from where r²SCAN left them after a search in PBEsol, and also from where the other hybrid did, and corrected for its size, with r²SCAN's changes of energy in a larger supercell of 144 atoms", "program": "Our DFT code, after the semilocal runs in VASP 6.6.1, with our own scripts for the search, the relaxations and the size correction", "known_error": "As it's run here, against 9 measured levels of interstitials (all in Si or Ge), this method was 0.23 eV off on average, or 20% of the gap (54% at worst), and mostly too high, where guessing mid-gap is 26% off. Any that it didn't find in the gap (2) count as at its edge. That missed our pass mark, since it lacked over a fifth of the levels. It gave no value for 1 more. The tests of the method as it's run here weren't blind: the calculation, and our rules for which values count, were refined after results on those cases had been seen, though nothing was fitted to them."}, "values": {"host_band_gap_eV": 6.84, "stable_charges": [4, 3, 2, 1, 0, -1], "transition_levels": [{"charges": "+4/+3", "above_valence_band_eV": 0.16, "below_conduction_band_eV": 6.68}, {"charges": "+3/+2", "above_valence_band_eV": 3.3, "below_conduction_band_eV": 3.54}, {"charges": "+2/+1", "above_valence_band_eV": 4.5, "below_conduction_band_eV": 2.34}, {"charges": "+1/0", "above_valence_band_eV": 5.9, "below_conduction_band_eV": 0.94}, {"charges": "0/-1", "above_valence_band_eV": 6.03, "below_conduction_band_eV": 0.82}], "capture_of_a_carrier": {"charge_before": 3, "captures": "electron", "zero_phonon_line_eV": 3.54, "relaxation_energy_eV": 1.2, "mean_phonon_energy_meV": 65, "huang_rhys_factor": 18.5, "classical_barrier_to_nonradiative_capture_eV": 1.15, "emission_peak_if_radiative_eV": 2.35, "emission_width_at_300_K_eV": 0.71}}}}, "formation_energy_from_the_elements_in_mid_gap": {"about": "The guest comes from its element at 0 K, and any atom that it replaces returns to its own, so no compound limits their chemical potentials. The Fermi level is in the middle of HSE06's gap, and each method has its own lowest charge there. The elements have r²SCAN's structures and magnetic orders in each method, but for weak moments and moves worth under 0.05 eV, and any change that r²SCAN found in a larger supercell is added in each. Unless it's noted otherwise, the r²SCAN and rev-vdW-DF2 values are VASP's, shifted by our DFT code's difference from it on single points in r²SCAN. The HSE06 value comes from the same code and supercells as its levels, with no dispersion forces. The rev-vdW-DF2 value comes from single points in VASP on r²SCAN's structures and spins, at each charge within 0.5 eV of the lowest in r²SCAN. HSE06's and rev-vdW-DF2's formation energies haven't been checked against measurements. HSE06's value rests on elemental Mn, and a hybrid is poorly suited to a magnetic metal.", "r²SCAN": {"program": "VASP, shifted towards our DFT code", "charge": 2, "energy_eV": 1.25}, "HSE06": {"program": "our DFT code", "charge": 2, "energy_eV": 0.99, "by_charge_with_fermi_level_at_valence_band_top_eV": {"+4": -7.03, "+3": -6.89, "+2": -4.73, "+1": -0.68, "0": 4.29, "−1": 9.38}}, "rev-vdW-DF2": {"program": "VASP, shifted towards our DFT code", "charge": 2, "energy_eV": 1.61}, "agreement": {"on_the_sign": "they agree", "spread_eV": 0.62, "spread_as_percent_of_the_mean_size": 48}}, "explaining_quantities": {"about": "These are for the first supercell, and the charges that came out stable, except those whose energy is only an estimate. Each functional relaxes from the last one's structure, and stops once it's predicted to gain under 8 meV more (16 in r²SCAN, after its first step), so distances may be a few hundredths of an Å off its own minimum, or still the last one's. One k-point can split bonds that should be equal, by as much as 6% for a soft centre in a narrow gap, and so a splitting of that size doesn't show a real distortion. A guest's move off its site may be false too. Orbitals are Kohn–Sham ones at the supercell's one k-point, which misses the band edges, and count from that functional's own valence-band top with no correction for the cell's charge, so they aren't transition levels. The nearest atoms needn't all be bonded.", "host_band_edges_on_r²SCAN's_structure_with_the_mean_potentials_aligned": {"r²SCAN": {"valence_band_top_eV": 0.0, "conduction_band_bottom_eV": 4.55}, "HSE06": {"valence_band_top_eV": -0.7, "conduction_band_bottom_eV": 4.98}}, "host_static_permittivity_in_r²SCAN_principal_values": [14.6, 18.2, 20.1], "r²SCAN": {"moments_and_shares": "within VASP's atomic spheres", "by_charge": {"+4": {"nearest_atoms_Å": {"O": [1.83, 1.83, 1.84, 1.86, 1.87]}, "largest_move_of_a_host_atom_Å": 0.56, "the_cell's_moment_μB": 3, "moment_on_the_guest_μB": 2.68, "highest_filled_orbital": {"eV": -0.19, "percent_on_the_guest": 3}, "lowest_empty_orbital": {"eV": 1.13, "percent_on_the_guest": 60}}, "+3": {"nearest_atoms_Å": {"O": [1.85, 1.86, 1.87, 1.89]}, "largest_move_of_a_host_atom_Å": 0.39, "the_cell's_moment_μB": 4, "moment_on_the_guest_μB": 3.53, "highest_filled_orbital": {"eV": -0.15, "percent_on_the_guest": 8}, "lowest_empty_orbital": {"eV": 2.4, "percent_on_the_guest": 70}}, "+2": {"no_atom_moved_in_this_functional": true, "nearest_atoms_Å": {"O": [1.88, 1.88, 1.91, 1.91]}, "largest_move_of_a_host_atom_Å": 0.25, "the_cell's_moment_μB": 3, "moment_on_the_guest_μB": 2.81, "highest_filled_orbital": {"eV": 1.69, "percent_on_the_guest": 67}, "lowest_empty_orbital": {"eV": 3.85, "percent_on_the_guest": 72}}, "+1": {"is_settled": false, "nearest_atoms_Å": {"O": [1.94, 1.95, 1.96, 1.97]}, "largest_move_of_a_host_atom_Å": 0.21, "the_cell's_moment_μB": 2, "moment_on_the_guest_μB": 2.05, "highest_filled_orbital": {"eV": 3.18, "percent_on_the_guest": 74}, "lowest_empty_orbital": {"eV": 4.66, "percent_on_the_guest": 21}}, "0": {"nearest_atoms_Å": {"O": [1.96, 2.05, 2.08, 2.38]}, "largest_move_of_a_host_atom_Å": 0.2, "the_cell's_moment_μB": 3, "moment_on_the_guest_μB": 2.93, "highest_filled_orbital": {"eV": 3.37, "percent_on_the_guest": 61}, "lowest_empty_orbital": {"eV": 4.43, "percent_on_the_guest": 25}}, "-1": {"nearest_atoms_Å": {"O": [1.92, 1.99, 2.06, 2.26]}, "largest_move_of_a_host_atom_Å": 0.27, "the_cell's_moment_μB": 2, "moment_on_the_guest_μB": 2.38, "highest_filled_orbital": {"eV": 3.3, "percent_on_the_guest": 45}, "lowest_empty_orbital": {"eV": 4.71, "percent_on_the_guest": 26}}, "-2": {"nearest_atoms_Å": {"O": [1.96, 2.01, 2.04, 2.14]}, "largest_move_of_a_host_atom_Å": 0.28, "the_cell's_moment_μB": 1, "moment_on_the_guest_μB": 1.4, "highest_filled_orbital": {"eV": 3.85, "percent_on_the_guest": 57}, "lowest_empty_orbital": {"eV": 4.83, "percent_on_the_guest": 1}}}}, "HSE06": {"moments_and_shares": "Hirshfeld's and Voronoi's, in our DFT code", "by_charge": {"+4": {"nearest_atoms_Å": {"O": [1.81, 1.82, 1.82, 1.83, 1.86]}, "largest_move_of_a_host_atom_Å": 0.59, "the_cell's_moment_μB": 3, "moment_on_the_guest_μB": 2.67, "highest_filled_orbital": {"eV": -0.19, "percent_on_the_guest": 0}, "lowest_empty_orbital": {"eV": 2.35, "percent_on_the_guest": 53}}, "+3": {"nearest_atoms_Å": {"O": [1.84, 1.85, 1.87, 1.87]}, "largest_move_of_a_host_atom_Å": 0.39, "the_cell's_moment_μB": 4, "moment_on_the_guest_μB": 3.5, "highest_filled_orbital": {"eV": -0.18, "percent_on_the_guest": 1}, "lowest_empty_orbital": {"eV": 3.82, "percent_on_the_guest": 58}}, "+2": {"nearest_atoms_Å": {"O": [1.89, 1.89, 1.9, 1.91]}, "largest_move_of_a_host_atom_Å": 0.27, "the_cell's_moment_μB": 3, "moment_on_the_guest_μB": 2.75, "highest_filled_orbital": {"eV": 1.75, "percent_on_the_guest": 65}, "lowest_empty_orbital": {"eV": 5.52, "percent_on_the_guest": 43}}, "+1": {"nearest_atoms_Å": {"O": [2.04, 2.04, 2.04, 2.05], "Hf": [2.48, 2.49]}, "largest_move_of_a_host_atom_Å": 0.22, "the_cell's_moment_μB": 4, "moment_on_the_guest_μB": 3.66, "highest_filled_orbital": {"eV": 2.97, "percent_on_the_guest": 57}, "lowest_empty_orbital": {"eV": 5.74, "percent_on_the_guest": 17}}, "0": {"nearest_atoms_Å": {"O": [2.05, 2.06, 2.18, 2.2, 2.21], "Hf": [2.45, 2.52]}, "largest_move_of_a_host_atom_Å": 0.23, "the_cell's_moment_μB": 3, "moment_on_the_guest_μB": 3.32, "highest_filled_orbital": {"eV": 4.24, "percent_on_the_guest": 36}, "lowest_empty_orbital": {"eV": 5.81, "percent_on_the_guest": 14}}, "-1": {"nearest_atoms_Å": {"O": [1.92, 1.99, 2.06, 2.27]}, "largest_move_of_a_host_atom_Å": 0.28, "the_cell's_moment_μB": 2, "moment_on_the_guest_μB": 2.45, "highest_filled_orbital": {"eV": 3.86, "percent_on_the_guest": 32}, "lowest_empty_orbital": {"eV": 5.95, "percent_on_the_guest": 6}}}}, "DD-RSH-CAM": {"moments_and_shares": "Hirshfeld's and Voronoi's, in our DFT code", "by_charge": {"+4": {"nearest_atoms_Å": {"O": [1.8, 1.81, 1.82, 1.83, 1.84]}, "largest_move_of_a_host_atom_Å": 0.61, "the_cell's_moment_μB": 3, "moment_on_the_guest_μB": 2.92, "highest_filled_orbital": {"eV": -0.2, "percent_on_the_guest": 0}, "lowest_empty_orbital": {"eV": 3.28, "percent_on_the_guest": 49}}, "+3": {"nearest_atoms_Å": {"O": [1.83, 1.85, 1.86, 1.86]}, "largest_move_of_a_host_atom_Å": 0.39, "the_cell's_moment_μB": 4, "moment_on_the_guest_μB": 3.64, "highest_filled_orbital": {"eV": -0.18, "percent_on_the_guest": 0}, "lowest_empty_orbital": {"eV": 5.6, "percent_on_the_guest": 46}}, "+2": {"nearest_atoms_Å": {"O": [1.89, 1.89, 1.9, 1.9]}, "largest_move_of_a_host_atom_Å": 0.26, "the_cell's_moment_μB": 3, "moment_on_the_guest_μB": 2.84, "highest_filled_orbital": {"eV": 1.85, "percent_on_the_guest": 66}, "lowest_empty_orbital": {"eV": 6.92, "percent_on_the_guest": 11}}, "+1": {"nearest_atoms_Å": {"O": [2.03, 2.03, 2.04, 2.05], "Hf": [2.5, 2.5]}, "largest_move_of_a_host_atom_Å": 0.23, "the_cell's_moment_μB": 4, "moment_on_the_guest_μB": 3.91, "highest_filled_orbital": {"eV": 3.98, "percent_on_the_guest": 47}, "lowest_empty_orbital": {"eV": 6.85, "percent_on_the_guest": 6}}, "0": {"nearest_atoms_Å": {"O": [2.05, 2.05, 2.13, 2.14, 2.24], "Hf": [2.45]}, "largest_move_of_a_host_atom_Å": 0.29, "the_cell's_moment_μB": 3, "moment_on_the_guest_μB": 3.83, "highest_filled_orbital": {"eV": 4.97, "percent_on_the_guest": 22}, "lowest_empty_orbital": {"eV": 6.99, "percent_on_the_guest": 5}}, "-1": {"nearest_atoms_Å": {"O": [2.06, 2.07, 2.18, 2.19, 2.28], "Hf": [2.49, 2.57]}, "largest_move_of_a_host_atom_Å": 0.25, "the_cell's_moment_μB": 2, "moment_on_the_guest_μB": 3.66, "highest_filled_orbital": {"eV": 4.94, "percent_on_the_guest": 24}, "lowest_empty_orbital": {"eV": 7.1, "percent_on_the_guest": 1}}}}}, "structure": {"host": {"relaxed_in": "r²SCAN", "relaxed_by": "our DFT code", "cell": {"a": 5.113, "b": 5.182, "c": 5.295, "beta": 99.47}, "sites": [["Hf", "4e", 0.2237, 0.0419, 0.2917], ["O", "4e", 0.052, 0.7423, 0.5215], ["O", "4e", 0.4299, 0.1661, 0.6561]], "starting_structure": "a measured one from the Crystallography Open Database"}, "defect_in_r²SCAN": {"supercell_vectors_Å": [[5.978, -5.182, -5.23], [5.978, 5.182, -5.23], [3.385, 0.0, 10.441]], "the_16_nearest_atoms_from_the_guest_by_charge_Å": {"+4": [["O", -0.1, -0.87, 1.61], ["O", -0.72, 1.5, 0.77], ["O", -0.27, 0.66, -1.7], ["O", 1.67, 0.82, -0.04], ["O", 0.33, -1.66, -0.8], ["Hf", 1.78, -0.43, -1.84], ["Hf", -2.15, 0.1, 1.66], ["O", -2.4, -1.28, 0.07], ["Hf", -1.52, 2.36, -1.16], ["Hf", 1.16, -2.61, 1.05], ["O", 2.7, -1.44, 0.0], ["Hf", 1.08, 2.72, 1.1], ["O", 1.68, 1.23, 2.49], ["O", -3.03, 1.17, -0.12], ["O", 0.25, 3.28, -0.82], ["Hf", -1.46, -2.92, -1.14]], "+3": [["O", -0.64, 1.55, 0.78], ["O", -0.09, -0.88, 1.64], ["O", -0.16, 0.73, -1.72], ["O", 0.36, -1.66, -0.82], ["O", 2.08, 1.07, -0.17], ["Hf", 1.83, -0.35, -1.8], ["Hf", -2.09, 0.11, 1.65], ["O", -2.45, -1.31, 0.1], ["Hf", -1.45, 2.38, -1.15], ["Hf", 1.19, -2.56, 1.05], ["O", 2.71, -1.38, 0.01], ["Hf", 1.15, 2.75, 1.08], ["O", -2.96, 1.18, -0.11], ["O", 1.72, 1.24, 2.45], ["Hf", -1.41, -2.9, -1.14], ["O", 0.31, 3.34, -0.82]], "+2": [["O", -0.05, 0.82, -1.7], ["O", 0.04, -0.82, 1.69], ["O", 0.48, -1.66, -0.81], ["O", -0.49, 1.66, 0.81], ["Hf", 1.88, -0.21, -1.66], ["Hf", -1.88, 0.2, 1.65], ["O", 2.32, 1.25, -0.13], ["O", -2.34, -1.26, 0.13], ["Hf", 1.3, -2.46, 1.09], ["Hf", -1.3, 2.45, -1.09], ["O", 2.82, -1.27, 0.07], ["O", -2.83, 1.26, -0.08], ["Hf", 1.28, 2.82, 1.09], ["Hf", -1.28, -2.83, -1.1], ["O", 1.86, 1.33, 2.48], ["O", -1.87, -1.33, -2.49]], "+1, not settled": [["O", 0.47, -1.7, -0.83], ["O", -0.49, 1.69, 0.82], ["O", -0.03, -0.88, 1.75], ["O", 0.01, 0.87, -1.76], ["Hf", -1.86, 0.19, 1.62], ["Hf", 1.83, -0.21, -1.65], ["O", 2.34, 1.28, -0.14], ["O", -2.37, -1.29, 0.13], ["Hf", 1.26, -2.4, 1.06], ["Hf", -1.28, 2.39, -1.08], ["O", 2.85, -1.28, 0.06], ["O", -2.87, 1.26, -0.08], ["Hf", 1.27, 2.83, 1.09], ["Hf", -1.29, -2.84, -1.1], ["O", 1.85, 1.32, 2.47], ["O", -1.87, -1.34, -2.49]], "0": [["O", -0.69, -1.27, 1.32], ["O", 1.63, 1.03, -0.7], ["O", -1.23, 1.63, 0.35], ["O", -0.17, -1.95, -1.36], ["O", 1.18, 1.09, 1.92], ["Hf", 1.09, -0.48, -2.22], ["O", -0.68, 0.64, -2.35], ["Hf", -2.39, -0.05, 0.99], ["O", 2.21, -1.53, -0.51], ["Hf", 0.58, 2.66, 0.53], ["Hf", 0.62, -2.67, 0.49], ["Hf", 2.78, -0.04, 0.95], ["O", 1.71, -1.58, 2.16], ["Hf", 0.13, -0.49, 3.17], ["Hf", -1.89, 2.15, -1.65], ["O", -1.59, 0.57, 2.87]], "-1": [["O", -0.84, -1.36, 1.07], ["O", 1.51, 0.92, -0.89], ["O", -1.37, 1.53, 0.16], ["O", 1.06, 1.01, 1.72], ["Hf", 0.94, -0.62, -2.33], ["Hf", 0.47, 2.57, 0.32], ["Hf", -2.52, -0.16, 0.78], ["O", -0.82, 0.5, -2.54], ["Hf", 2.61, -0.2, 0.73], ["Hf", 0.54, -2.66, 0.21], ["O", -0.21, -2.23, -1.72], ["O", 2.27, -1.71, -0.76], ["Hf", 0.02, -0.61, 2.96], ["O", 1.61, -1.69, 2.0], ["O", -1.7, 0.43, 2.66], ["Hf", -2.01, 2.03, -1.86]], "-2": [["O", -0.92, -1.46, 0.92], ["O", 1.46, 0.9, -1.06], ["O", -1.39, 1.49, -0.07], ["O", 1.07, 1.02, 1.55], ["Hf", 0.44, 2.53, 0.13], ["Hf", -2.52, -0.21, 0.57], ["Hf", 2.58, -0.25, 0.55], ["Hf", 0.84, -0.65, -2.45], ["Hf", 0.48, -2.66, -0.01], ["Hf", 0.0, -0.63, 2.65], ["O", -0.88, 0.46, -2.76], ["O", 2.23, -1.73, -0.96], ["O", 1.64, -1.76, 1.8], ["O", -1.75, 0.41, 2.46], ["O", -0.24, -2.33, -1.97], ["Hf", -2.04, 1.99, -2.06]]}}}, "notes": {"on all the methods": ["Charges from +5 to −3 were calculated, in a supercell of 72 atoms whose images lie 9.5 Å apart. There, at one mean-value k-point, away from Γ, VASP relaxed 153 defect structures with PBEsol, and then, with r²SCAN, the best at each charge that the defect held. A relaxation stops, often at its first step in the second functional, once it is predicted to gain under 4 meV more in the first or 8 meV in the second (16 after its first step), and that gain is counted. One that runs out of steps may have up to 50 meV left. The size correction (after Kumagai and Oba) uses a static permittivity of 15 to 20 by axis. Of the structures in PBEsol, 72 began from random places, at charges of +4, +3, +2, +1, 0, −1, −2 and −3. Where PBEsol left other forms near the best there, the lowest few were relaxed in r²SCAN too. Last, 16 in PBEsol began from the best structure of a nearby charge. That stage found no clearly lower state that is counted. Since the first supercell's size can decide between close structures, three more of them, at charges of +3 and 0, were relaxed in r²SCAN in a larger one too. No clearly lower state came of that.", "Only its likeliest places and some random ones were calculated, so a lower one may have been missed.", "A guest that takes a host atom's site, and leaves that atom between the others, can count as this defect too, but the search often misses such forms. The values aren't compared with those of the two as separate defects, which may cost less.", "Only the nearest neighbours are listed, so longer bonds may be left out.", "Every value leaves out spin–orbit coupling, which in r²SCAN hardly changes the host's gap.", "The host was relaxed with its symmetry kept. On a coarser k-mesh that both codes took, VASP's gap with the supercell's PAW files differs from our DFT code's in HSE06 by −0.087 eV (−1.5%), and in DD-RSH-CAM by −0.165 eV (−2.4%). The conduction-band bottom is set by our DFT code's gap, so depths below it from VASP's cells would change by as much against VASP's own.", "DD-RSH-CAM's share of exact exchange comes from the electronic permittivity in r²SCAN, and wasn't made self-consistent. Fitted to the screening in the random-phase approximation on r²SCAN's bands, its inverse range is 1.51 Å⁻¹.", "The search can still miss a lower structure. In 91 settled defects of a random sample, twelve further random starting structures at each charge that they held lowered the least energy at some Fermi level by over 0.1 eV in 11, in r²SCAN's first supercell. The median of those falls was 0.4 eV (17% of the gap), and the largest 1.9 eV. Counting unstable charges too, 27 of 424 states fell by over 0.1 eV. This record's values include no such further random structures.", "To scale any error here, 0.1 eV is 1.8% of this crystal's gap in HSE06. The tests and other runs of ours that the methods' notes cite mostly used earlier builds of the programs."], "on r²SCAN": ["Aligned by the mean electrostatic potential, HSE06's valence-band top lies 0.70 eV below r²SCAN's, and its conduction-band bottom 0.43 eV above r²SCAN's, whose gap is 4.55 eV with the supercell's settings. Unless it is said below, a deep level stays put while those edges move, so its depth changes by that edge's shift.", "With r²SCAN, VASP also relaxed the states that are stable or nearly so in a larger supercell, of 144 atoms whose images lie 12.4 Å apart, and corrected them likewise. That changed their energies by −0.10 eV at +4, −0.01 eV at +3, −0.03 eV at +2, −0.02 eV at +1, 0.00 eV at 0, +0.01 eV at −1, −0.02 eV at −2 and 0.00 eV at −3. The results include those changes, while the structures and the relaxation that follows a capture are the first cell's. Any other charge takes the change of the nearest one that was repeated. Counting from the valence-band top, the first cell alone gave (+4/+3) at 0.40 eV; (+3/+2) at 2.18 eV; (+2/+1) at 3.93 eV; (+1/0) at 4.66 eV; (0/−1) at 4.68 eV; (−1/−2) at 5.38 eV.", "At a charge of +3, with four unpaired electrons and 92% of the atoms' spin on one Mn, it has 4 O at 1.85 to 1.89 Å. At a charge of +2, with three unpaired electrons and 92% of the atoms' spin on one Mn, it has 4 O at 1.88 to 1.91 Å. At a charge of +4, with three unpaired electrons and 91% of the atoms' spin on one Mn, it has 5 O at 1.83 to 1.87 Å. At a charge of +1, with two unpaired electrons and 90% of the atoms' spin on one Mn, it has 4 O at 1.95 Å. At a charge of 0, with three unpaired electrons and 84% of the atoms' spin on one Mn, it has 4 O at 1.96 to 2.38 Å.", "At a charge of −3 it or the atoms near it can rearrange, but the best such structure that was found misses being stable by 0.07 eV where it comes nearest: it has 4 O at 1.97 to 2.12 Å.", "Of that relaxation, 0.31 eV is the correction for the cell's size, mostly for the ions' polarisation beyond it. The motion and its forces are only those within the cell. By the forces that set off that motion, the phonons' mean energy is 58 meV, and so the Huang–Rhys factor is 18. That makes the band 0.58 eV wide at half its height in the cold, and 0.65 eV at 300 K. The two states' parabolas cross 1.4 eV up, which is the classical barrier to capture without light. Any error in HSE06's gap passes into these energies. Stiff modes rule the phonons' mean energy, so the Huang–Rhys factor is a lower bound. This isn't the light of a transition within Mn's own d or f shells, which wasn't calculated. In our tests of an earlier version of this method in GaN, emission peaks were 0.15 to 0.9 eV too low, or 4 to 26% of its gap.", "Where Mn has a partly filled d or f shell, its levels are less sure, since r²SCAN misplaces such a shell. The spin isn't settled, since in the first supercell, with four unpaired electrons the charge of +1 lies only about 0.02 eV higher than with two.", "With the Fermi level less than 2.22 eV above the valence-band top its energy is below zero, so it would form until it had pushed the Fermi level back.", "The size correction reaches 2.5 eV in the first supercell, so the energy at a charge of +4 and +3 is less sure. The level (+4/+3) lies inside r²SCAN's own valence band, and would leave the gap if it moved with that edge to HSE06's. The level (−1/−2) lies inside r²SCAN's own conduction band, and would leave the gap if it moved with that edge to HSE06's. By this method, the last hole at a charge of +4 is bound hardly more deeply, if at all, than one that traps itself in the perfect crystal, which gains 0.40 eV with its self-interaction avoided. So it may belong or pass to the host, and that charge may not be stable. The charge 0 is stable by only 0.01 eV, which is within this method's error, so it may not be stable at all. Its structure at a charge of −1 and −2 isn't described here, and may differ by bonds that are broken or made. HSE06 often makes so wide a gap too narrow, by a few tenths of an eV or, in the widest, by over 2 eV, so levels may lie further from one edge or both than is given, and one just inside the true gap may be missed. The edges' error also passes into the formation energies of charged states, and of those with a shallow or localised carrier.", "The chemical potentials rest on energies at 0 K in r²SCAN, by our DFT code, of the elements, the host and any competing phases, each relaxed within its symmetry and searched for lower magnetic states in small cells. Those phases were picked from lists of known and predicted crystals by earlier calculations and learned potentials' estimates, so one may have been missed. Unmeasured cells that seem to be only the host with a little of the guest weren't counted."], "on HSE06": ["Our DFT code then relaxed the perfect cell and twelve of the defect's structures in HSE06, on the same lattice. The perfect cell's atoms hardly moved. The valence-band top and the gap of 5.72 eV are HSE06's by our DFT code for the crystal's own cell, whose atoms were relaxed likewise, but on a k-mesh and with its symmetry kept. That widened the gap by 0.04 eV.", "At each structure's end our DFT code searched for a lower electronic state, with the net spin free. The atoms were held in that search, so it can miss a state that is lower only once they have moved. At a charge of −3 the state that counts is that search's, with opposed moments and no net spin, and lies 0.05 eV below the state with no net spin from which the search began, which is part of its gain on relaxing.", "At a charge of −3 the defect was also relaxed from the structure and spin that it has in DD-RSH-CAM, which gave no clearly lower state that it holds tightly. At a charge of −1 the defect was also relaxed from the structure and spin that it has in DD-RSH-CAM, which gave no clearly lower state that it holds tightly.", "With r²SCAN, VASP also relaxed the states that are stable or nearly so in a larger supercell, of 144 atoms whose images lie 12.4 Å apart, and corrected them likewise. That changed their energies by −0.10 eV at +4, −0.01 eV at +3, −0.03 eV at +2, −0.02 eV at +1, 0.00 eV at 0, +0.01 eV at −1, −0.02 eV at −2 and 0.00 eV at −3. HSE06 wasn't run in that cell, and its energies at those charges are given the same changes. Any other charge takes the change of the nearest one that was repeated.", "As the Fermi level rises through the gap, the defect's charge goes from +4 to +3, then +2, then +1, then 0, then −1. (+4/+3) lies 0.14 eV above the valence-band top and 5.59 eV below the conduction-band bottom. (+3/+2) lies 2.16 eV above the valence-band top and 3.57 eV below the conduction-band bottom. (+2/+1) lies 4.05 eV above the valence-band top and 1.67 eV below the conduction-band bottom. (+1/0) lies 4.98 eV above the valence-band top and 0.75 eV below the conduction-band bottom. (0/−1) lies 5.09 eV above the valence-band top and 0.64 eV below the conduction-band bottom.", "Counting from the valence-band top, the study from r²SCAN's energies, in HSE06's gap of 5.68 eV on r²SCAN's structure, has (+4/+3) at 0.49 eV; (+3/+2) at 2.17 eV; (+2/+1) at 3.93 eV; (+1/0) at 4.67 eV; (0/−1) at 4.69 eV; (−1/−2) at 5.35 eV.", "At a charge of +3, with four unpaired electrons and 88% of the atoms' spin on one Mn, it has 4 O at 1.84 to 1.87 Å. At a charge of +4, with three unpaired electrons and 88% of the atoms' spin on one Mn, it has 5 O at 1.81 to 1.86 Å. At a charge of +2, with three unpaired electrons and 91% of the atoms' spin on one Mn, it has 4 O at 1.90 Å. At a charge of +1, with four unpaired electrons and 88% of the atoms' spin on one Mn, it has 4 O at 2.04 Å and 1 Hf at 2.48 Å. At a charge of 0, with three unpaired electrons and 80% of the atoms' spin on one Mn, it has 5 O at 2.05 to 2.21 Å and 1 Hf at 2.45 Å.", "At a charge of −3 it can rearrange, but the best such structure that was found misses being stable by 0.37 eV where it comes nearest: it has 4 O at 1.98 to 2.15 Å.", "The defect's own relaxation in HSE06 gained 0.03 eV at +4, 0.02 eV at +3, 0.01 eV at +2, 0.01 eV at +1, 0.14 eV at 0, 0.01 eV at −1, 0.02 eV at −2 and 0.10 eV at −3.", "At a charge of +3 the defect can capture an electron from the conduction-band bottom, which frees 3.57 eV. The atoms then move, by 2.8 amu^½ Å in mass-weighted distance, and give 1.10 eV to phonons, so the emission peaks at 2.47 eV. Of that relaxation, 0.37 eV is the correction for the cell's size, mostly for the ions' polarisation beyond it. The motion and its forces are only those within the cell. By the forces that set off that motion, the phonons' mean energy is 61 meV, and so the Huang–Rhys factor is 18. That makes the band 0.61 eV wide at half its height in the cold, and 0.67 eV at 300 K. The two states' parabolas cross 1.4 eV up, which is the classical barrier to capture without light. Any error in HSE06's gap passes into these energies. Stiff modes rule the phonons' mean energy, so the Huang–Rhys factor is a lower bound. This isn't the light of a transition within Mn's own d or f shells, which wasn't calculated. This hybrid's light, as it's calculated here, wasn't checked against measurement.", "Where Mn has a partly filled d or f shell, its levels are less sure, since its starting structures and spins come from semilocal functionals, and a hybrid too can misplace such a shell. That near the valence-band top, and at so high a charge, (+4/+3) may not lie in the gap at all, given the error of the correction for the cell's size.", "The charge 0 is stable by only 0.05 eV, which is within this method's error, so it may not be stable at all. In the study in r²SCAN, the last hole at a charge of +4 is bound hardly more deeply, if at all, than one that traps itself in the perfect crystal, which gains 0.40 eV with its self-interaction avoided. So it may belong or pass to the host, and that charge may not be stable. HSE06 often makes so wide a gap too narrow, by a few tenths of an eV or, in the widest, by over 2 eV, so levels may lie further from one edge or both than is given, and one just inside the true gap may be missed."], "on DD-RSH-CAM": ["Our DFT code then relaxed the perfect cell and twelve of the defect's structures in DD-RSH-CAM, on the same lattice. The perfect cell's atoms moved by up to 0.02 Å, which gained 0.04 eV, and the defect's structures were given the same moves beforehand. The valence-band top and the gap of 6.84 eV are DD-RSH-CAM's by our DFT code for the crystal's own cell, whose atoms were relaxed likewise, but on a k-mesh and with its symmetry kept. That widened the gap by 0.09 eV. DD-RSH-CAM's share of exact exchange falls from 100% at short range to 22% at long range, which is the inverse of the crystal's electronic permittivity, and is half way between at 0.3 Å. Where a band edge is made of d levels whose shell isn't full, DD-RSH-CAM's gap can be far too wide: by 1 to 3 eV in the monoxides from MnO to NiO (Liu et al., 2020, J. Phys.: Condens. Matter 32, 015502). In our tests it is 0.7 eV too wide in TiO₂, whose shell is empty, and in LiCoO₂, whose cobalt has no moment, it is 6.5 eV where HSE06 gives 4.2.", "At each structure's end our DFT code searched for a lower electronic state, with the net spin free. The atoms were held in that search, so it can miss a state that is lower only once they have moved. At a charge of +1 the state that counts is that search's, with four unpaired electrons, and lies 0.92 eV below the state with two unpaired electrons from which the search began, which is part of its gain on relaxing. At a charge of −3 the state that counts is that search's, with two unpaired electrons, and lies 1.00 eV below the state with no net spin from which the search began, which is part of its gain on relaxing.", "At a charge of −3 the defect was also relaxed from the structure and spin that it has in HSE06, which gave no clearly lower state that it holds tightly. At a charge of −1 the defect was also relaxed from the structure and spin that it has in HSE06, which gave no clearly lower state that it holds tightly.", "With r²SCAN, VASP also relaxed the states that are stable or nearly so in a larger supercell, of 144 atoms whose images lie 12.4 Å apart, and corrected them likewise. That changed their energies by −0.10 eV at +4, −0.01 eV at +3, −0.03 eV at +2, −0.02 eV at +1, 0.00 eV at 0, +0.01 eV at −1, −0.02 eV at −2 and 0.00 eV at −3. DD-RSH-CAM wasn't run in that cell, and its energies at those charges are given the same changes. Any other charge takes the change of the nearest one that was repeated.", "As the Fermi level rises through the gap, the defect's charge goes from +4 to +3, then +2, then +1, then 0, then −1. (+4/+3) lies 0.16 eV above the valence-band top and 6.68 eV below the conduction-band bottom. (+3/+2) lies 3.30 eV above the valence-band top and 3.54 eV below the conduction-band bottom. (+2/+1) lies 4.50 eV above the valence-band top and 2.34 eV below the conduction-band bottom. (+1/0) lies 5.90 eV above the valence-band top and 0.94 eV below the conduction-band bottom. (0/−1) lies 6.03 eV above the valence-band top and 0.82 eV below the conduction-band bottom.", "Counting from the valence-band top, the study from r²SCAN's energies, in HSE06's gap of 5.7 eV, has (+4/+3) at 0.49 eV; (+3/+2) at 2.17 eV; (+2/+1) at 3.93 eV; (+1/0) at 4.67 eV; (0/−1) at 4.69 eV; (−1/−2) at 5.35 eV.", "At a charge of +3, with four unpaired electrons and 91% of the atoms' spin on one Mn, it has 4 O at 1.83 to 1.86 Å. At a charge of +4, with three unpaired electrons and 91% of the atoms' spin on one Mn, it has 5 O at 1.80 to 1.84 Å. At a charge of +2, with three unpaired electrons and 92% of the atoms' spin on one Mn, it has 4 O at 1.89 Å. At a charge of +1, with four unpaired electrons and 88% of the atoms' spin on one Mn, it has 4 O at 2.04 Å. At a charge of 0, with three unpaired electrons and 76% of the atoms' spin on one Mn, it has 5 O at 2.05 to 2.24 Å and 1 Hf at 2.45 Å.", "The defect's own relaxation in DD-RSH-CAM gained 0.07 eV at +4, 0.04 eV at +3, 0.02 eV at +2, 0.93 eV at +1, 0.51 eV at 0, 0.50 eV at −1, 0.24 eV at −2 and 1.42 eV at −3.", "At a charge of +3 the defect can capture an electron from the conduction-band bottom, which frees 3.54 eV. The atoms then move, by 2.9 amu^½ Å in mass-weighted distance, and give 1.20 eV to phonons, so the emission peaks at 2.35 eV. Of that relaxation, 0.35 eV is the correction for the cell's size, mostly for the ions' polarisation beyond it. The motion and its forces are only those within the cell. By the forces that set off that motion, the phonons' mean energy is 65 meV, and so the Huang–Rhys factor is 19. That makes the band 0.66 eV wide at half its height in the cold, and 0.71 eV at 300 K. The two states' parabolas cross 1.1 eV up, which is the classical barrier to capture without light. Any error in DD-RSH-CAM's gap passes into these energies. Stiff modes rule the phonons' mean energy, so the Huang–Rhys factor is a lower bound. This isn't the light of a transition within Mn's own d or f shells, which wasn't calculated. This hybrid's light, as it's calculated here, wasn't checked against measurement.", "Where Mn has a partly filled d or f shell, its levels are less sure, since its starting structures and spins come from semilocal functionals, and a hybrid too can misplace such a shell. That near the valence-band top, and at so high a charge, (+4/+3) may not lie in the gap at all, given the error of the correction for the cell's size.", "The charge 0 is stable by only 0.06 eV, which is within this method's error, so it may not be stable at all. In the study in r²SCAN, the last hole at a charge of +4 is bound hardly more deeply, if at all, than one that traps itself in the perfect crystal, which gains 0.40 eV with its self-interaction avoided. So it may belong or pass to the host, and that charge may not be stable."]}, "run_times": ["HSE06 single point, with a search for lower states, in our DFT code (72 atoms): 22 s on one H100.", "HSE06 relaxation, with a search for lower states, in our DFT code (72 atoms): 14 s on one H100.", "HSE06 band edges of the host in our DFT code (12 atoms): 18 s on 16 vCPUs (AMD EPYC).", "HSE06 relaxation of the host's own cell in our DFT code (12 atoms): 77 s on 8 vCPUs (AMD EPYC).", "HSE06 band edges of the host in our DFT code (12 atoms): 34 s on 8 vCPUs (AMD EPYC).", "HSE06 relaxation, with a search for lower states, in our DFT code, 12 runs (73 atoms): 23 to 77 s each on one H200.", "DD-RSH-CAM single point, with a search for lower states, in our DFT code (72 atoms): 31 s on one H100.", "DD-RSH-CAM relaxation, with a search for lower states, in our DFT code (72 atoms): 22 s on one H100.", "DD-RSH-CAM band edges of the host in our DFT code (12 atoms): 44 s on 16 vCPUs (AMD EPYC).", "DD-RSH-CAM relaxation of the host's own cell in our DFT code (12 atoms): 110 s on 8 vCPUs (AMD EPYC).", "DD-RSH-CAM band edges of the host in our DFT code (12 atoms): 155 s on 8 vCPUs (Intel Xeon).", "DD-RSH-CAM relaxation, with a search for lower states, in our DFT code, 12 runs (73 atoms): 40 to 132 s each on one H200.", "HSE06 single point, with a search for lower states, in our DFT code (73 atoms): 21 s on one H200.", "DD-RSH-CAM single point, with a search for lower states, in our DFT code (73 atoms): 35 s on one H200.", "HSE06 single point of a reference in our DFT code (29 atoms): 1,838 s on 8 vCPUs (AMD EPYC).", "r²SCAN single point, with a search for lower states, in our DFT code, 8 runs (72 to 73 atoms): 40 to 186 s each on 8 vCPUs (AMD EPYC).", "r²SCAN single point of a reference in our DFT code (29 atoms): 104 s on 8 vCPUs (AMD EPYC)."]}